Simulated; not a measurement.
{"formula": "Ag2SiF6", "space_group": "C2/m", "property": "refractive index and optical absorption", "method": {"name": "r²SCAN by independent particles, moved to HSE06's gap, without excitons, local fields, phonons or spin–orbit coupling", "program": "dft", "known_error": "In our tests on 54 crystals with direct gaps over 1.2 eV, it missed the refractive index measured below the gap by 3% on average, while Abbe numbers were about a quarter too high, and absorption near the edge was often only half the measured."}, "notes": ["The onsets rest on HSE06's gap, which is too narrow in such halides, and leave out excitons, which lower a real edge and so take back part of that error. In our tests on five, that gap lay from 1.5 eV under the measured edge of absorption to 0.3 above it.", "The remaining notes are on the crystal's structure and ground state.", "r²SCAN puts Cu's and Ag's filled d levels too high, so such a compound's gap is typically 1 to 2 eV too narrow, and can close."], "caution": "Some of these results are doubtful; see the notes after them.", "structure": {"cell": {"a": 9.437, "b": 5.348, "c": 5.894, "beta": 128.36}, "sites": [["Ag", "4i", 0.222, 0, 0.7162], ["Si", "2a", 0, 0, 0], ["F", "4i", 0.219, 0, 0.3042], ["F", "8j", 0.048, 0.2238, 0.8531]], "relaxed_in": "r²SCAN", "starting_structure": "a calculated one from the Alexandria database"}, "values": {"refractive_index_at_long_wavelengths": 1.54, "electronic_permittivity": 2.36, "refractive_index_at_589_nm": 1.55, "refractive_index_at_589_nm_by_polarisation": {"along b": 1.54, "at 13° from c": 1.54, "at 51° from a": 1.56}, "birefringence_at_long_wavelengths": 0.018, "birefringence_at_589_nm": 0.02, "abbe_number": 71, "onset_of_direct_absorption_at_1_per_μm_eV": 5.19, "onset_above_band_gap_eV": 0.63, "onset_of_direct_absorption_at_10_per_μm_eV": 6.99, "direct_absorption_at_589_nm_per_μm": 0, "efficiency_of_an_ideal_solar_cell_0.5_μm_thick_by_direct_absorption_percent": 0.0}, "ground_state": {"method": "r²SCAN", "program": "dft", "energy_above_hull_meV_per_atom": 0, "magnetic_order": "none"}, "notes_on_the_results": {"notes": ["Every transition is moved up by 1.57 eV, which makes the least direct gap 4.76 eV, as in HSE06. The band gap in HSE06 is 4.56 eV, and without phonons nothing is absorbed between the two.", "The transition across r²SCAN's least direct gap, at Γ, is weak: its Kane energy 2|p|²/m is 0.02 eV, as a mean over polarisations. The first transition at that point whose mean Kane energy is 1 eV or more lies 2.82 eV higher.", "Direct absorption that is under 1 per μm, but can still matter in a thick piece, begins at the least direct gap of 4.76 eV.", "The polarisations' onsets lie close together: their spread, from where one reaches 1 per μm to where all do, is 0.04 eV.", "Up to 12 eV, the mean ε₂, smoothed, has peaks of 0.45 at 7.0 eV and 1.8 at 11.5 eV.", "Spin–orbit coupling, which is left out, narrows the least direct gap by 0.12 eV, and may move the onsets by as much.", "The remaining notes are on the crystal's structure and ground state.", "The crystal's relaxation began in space group P2_1/c with 18 atoms in the primitive cell, and ended within 0.03 Å of the higher symmetry of space group C2/m."]}, "run_times": {"this_property": ["HSE06 single point with band energies (9 atoms, 75 k-points, bands at 5 k-points): 14 s on 16 vCPUs (AMD EPYC).", "r²SCAN single point with independent-particle optics, 2 runs (9 atoms, 144 k-points): 11 s (1 k-point for the optics, 15 empty bands) and 2.4 min (27 empty bands) on 4 vCPUs (AMD EPYC).", "Together these used 14 vCPU-minutes."]}}